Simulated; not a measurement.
{"series": "A molecule breaks one of a surface atom's bonds (the etchant: HF; the proton's relay: none; the surface: Ge(100)-(2×1), with one H on each dimer atom; the site: 1; the atom's end groups at first: (OH); the kind of bond: one to the solid; the earlier steps' gas: H₂O)", "what_changes": "the number of earlier steps on that atom, and where an atom has unlike bonds the one that breaks", "about": "These values are gathered from the members' own records, and the series may have further members that aren't given here. A pair of members is compared in the methods that have both. The methods disagree on it if two put it in opposite orders, each by more than any stated margin, and it's otherwise too close to tell if one is within that margin. Signs are counted likewise. A percentage is null where the mean size is within the margin. Agreement between methods doesn't show that they're right.", "quantities": [{"quantity": "the barrier from the lowest earlier minimum on the surface to the saddle, in eV", "methods_and_checks": ["Plane-wave PAW DFT on slabs in VASP 6.6.1, with no zero-point terms. A learned potential proposed the structures, r²SCAN+rVV10 converged them, and any other method is a single point on those. Where 17 saddles from the same search were set against experiments, mostly for small molecules on silicon and metals, r²SCAN+rVV10's energy from the gas was off by 0.38 eV on average (70% of their mean size), and too low in 16. Against seven measured activation energies of eliminations from silanes, halodisilanes and germanes in the gas, r²SCAN+rVV10 with zero-point terms was off by 0.18 eV on average (8%), and missed our mark on the changes between like reactions (0.28 eV off, or about 100% of their mean size). On those molecules ωB97M-V (7%) and CCSD(T) (5%) met our marks. The highest step of one atom's removal didn't predict the measured activation energies of eight whole etches of Si and SiO₂, and missed our mark. Three of those, all by halogens or their atoms, had a stage for which no path to a stable product was found, and the other five were off by 0.8 eV on average (about 80%). These checks, and any counts of repeated searches, are from calculations in our DFT code, another code. The quickest 26 of 28 steps that were searched afresh in both codes had the same sort of outcome, though in one a search found only a part of the path. Their r²SCAN+rVV10 barriers and other energies differed by a mean 0.018 eV (under 2%), and by at most 0.05 eV but for two reaction energies (0.13 and 0.28 eV), whose searches probably found different products. The other 2 weren't compared. RPBE has no dispersion term, so can put a state that dispersion binds, as it does a large adsorbed molecule, far too high. The methods' agreement is therefore also counted without it. A value “on a cluster” is a hybrid's on the slab, corrected to the named method on a cluster that is cut from it, and so isn't independent of that hybrid's."], "members": [{"member": "0, (*Ge)₂(*GeH)Ge(OH), bond to *Ge (a back bond)", "r²SCAN+rVV10": 1.82, "HSE06-D3(BJ)": 1.98, "rev-vdW-DF2": 1.73, "RPBE": 1.78, "ωB97M-V on a cluster": 2.0}, {"member": "0, (*Ge)₂(*GeH)Ge(OH), bond to *GeH (a dimer bond)", "r²SCAN+rVV10": 1.53, "HSE06-D3(BJ)": 1.6, "rev-vdW-DF2": 1.38, "RPBE": 1.42, "ωB97M-V on a cluster": 1.64}, {"member": "1, (*Ge)₂Ge(OH)₂, bond to *Ge (a back bond)", "r²SCAN+rVV10": 1.88, "HSE06-D3(BJ)": 2.06, "rev-vdW-DF2": 1.82, "RPBE": 1.8, "ωB97M-V on a cluster": 2.13}, {"member": "2, (*Ge)Ge(OH)₃, bond to *Ge (a back bond)", "note": "Earlier steps left its group in a pit, and the value includes the relief of any strain there.", "r²SCAN+rVV10": 1.87, "HSE06-D3(BJ)": 2.07, "rev-vdW-DF2": 1.81, "RPBE": 1.86, "ωB97M-V on a cluster": 2.12}], "agreement": {"margin": 0.03, "all methods but RPBE and ωB97M-V on a cluster": {"on_each_member's_sign": {"agree": 4, "disagree": 0}, "on_each_pair's_order": {"agree": 5, "disagree": 0, "too_close_to_tell": 1}}, "all methods": {"on_each_member's_sign": {"agree": 4, "disagree": 0}, "on_each_pair's_order": {"agree": 4, "disagree": 0, "too_close_to_tell": 2}}, "HSE06-D3(BJ) against r²SCAN+rVV10": {"on_each_member's_sign": {"agree": 4, "disagree": 0}, "on_each_pair's_order": {"agree": 5, "disagree": 0, "too_close_to_tell": 1}, "mean_difference": 0.152, "mean_absolute_difference_as_percent_of_the_mean_size": 8.6, "mean_absolute_difference_in_changes_between_members_as_percent_of_their_mean_size": 37.3}, "rev-vdW-DF2 against r²SCAN+rVV10": {"on_each_member's_sign": {"agree": 4, "disagree": 0}, "on_each_pair's_order": {"agree": 5, "disagree": 0, "too_close_to_tell": 1}, "mean_difference": -0.09, "mean_absolute_difference_as_percent_of_the_mean_size": 5.1, "mean_absolute_difference_in_changes_between_members_as_percent_of_their_mean_size": 27.3}, "RPBE against r²SCAN+rVV10": {"on_each_member's_sign": {"agree": 4, "disagree": 0}, "on_each_pair's_order": {"agree": 4, "disagree": 0, "too_close_to_tell": 2}, "mean_difference": -0.06, "mean_absolute_difference_as_percent_of_the_mean_size": 3.4, "mean_absolute_difference_in_changes_between_members_as_percent_of_their_mean_size": 30.9}, "ωB97M-V on a cluster against r²SCAN+rVV10": {"on_each_member's_sign": {"agree": 4, "disagree": 0}, "on_each_pair's_order": {"agree": 5, "disagree": 0, "too_close_to_tell": 1}, "mean_difference": 0.197, "mean_absolute_difference_as_percent_of_the_mean_size": 11.1, "mean_absolute_difference_in_changes_between_members_as_percent_of_their_mean_size": 44.5}}}, {"quantity": "the largest rise on the whole way from the reactants to the products, any desorption included, in eV", "methods_and_checks": ["Plane-wave PAW DFT on slabs in VASP 6.6.1, with no zero-point terms. A learned potential proposed the structures, r²SCAN+rVV10 converged them, and any other method is a single point on those. Where 17 saddles from the same search were set against experiments, mostly for small molecules on silicon and metals, r²SCAN+rVV10's energy from the gas was off by 0.38 eV on average (70% of their mean size), and too low in 16. Against seven measured activation energies of eliminations from silanes, halodisilanes and germanes in the gas, r²SCAN+rVV10 with zero-point terms was off by 0.18 eV on average (8%), and missed our mark on the changes between like reactions (0.28 eV off, or about 100% of their mean size). On those molecules ωB97M-V (7%) and CCSD(T) (5%) met our marks. The highest step of one atom's removal didn't predict the measured activation energies of eight whole etches of Si and SiO₂, and missed our mark. Three of those, all by halogens or their atoms, had a stage for which no path to a stable product was found, and the other five were off by 0.8 eV on average (about 80%). These checks, and any counts of repeated searches, are from calculations in our DFT code, another code. The quickest 26 of 28 steps that were searched afresh in both codes had the same sort of outcome, though in one a search found only a part of the path. Their r²SCAN+rVV10 barriers and other energies differed by a mean 0.018 eV (under 2%), and by at most 0.05 eV but for two reaction energies (0.13 and 0.28 eV), whose searches probably found different products. The other 2 weren't compared. RPBE has no dispersion term, so can put a state that dispersion binds, as it does a large adsorbed molecule, far too high. The methods' agreement is therefore also counted without it. A value “on a cluster” is a hybrid's on the slab, corrected to the named method on a cluster that is cut from it, and so isn't independent of that hybrid's."], "members": [{"member": "0, (*Ge)₂(*GeH)Ge(OH), bond to *Ge (a back bond)", "r²SCAN+rVV10": 1.82, "HSE06-D3(BJ)": 1.98, "rev-vdW-DF2": 1.73, "RPBE": 1.78, "ωB97M-V on a cluster": 2.0}, {"member": "0, (*Ge)₂(*GeH)Ge(OH), bond to *GeH (a dimer bond)", "r²SCAN+rVV10": 1.53, "HSE06-D3(BJ)": 1.6, "rev-vdW-DF2": 1.38, "RPBE": 1.42, "ωB97M-V on a cluster": 1.64}, {"member": "1, (*Ge)₂Ge(OH)₂, bond to *Ge (a back bond)", "r²SCAN+rVV10": 1.88, "HSE06-D3(BJ)": 2.06, "rev-vdW-DF2": 1.82, "RPBE": 1.8, "ωB97M-V on a cluster": 2.13}, {"member": "2, (*Ge)Ge(OH)₃, bond to *Ge (a back bond)", "note": "Earlier steps left its group in a pit, and the value includes the relief of any strain there.", "r²SCAN+rVV10": 1.87, "HSE06-D3(BJ)": 2.07, "rev-vdW-DF2": 1.81, "RPBE": 1.86, "ωB97M-V on a cluster": 2.12}], "agreement": {"margin": 0.03, "all methods but RPBE and ωB97M-V on a cluster": {"on_each_member's_sign": {"agree": 4, "disagree": 0}, "on_each_pair's_order": {"agree": 5, "disagree": 0, "too_close_to_tell": 1}}, "all methods": {"on_each_member's_sign": {"agree": 4, "disagree": 0}, "on_each_pair's_order": {"agree": 4, "disagree": 0, "too_close_to_tell": 2}}, "HSE06-D3(BJ) against r²SCAN+rVV10": {"on_each_member's_sign": {"agree": 4, "disagree": 0}, "on_each_pair's_order": {"agree": 5, "disagree": 0, "too_close_to_tell": 1}, "mean_difference": 0.152, "mean_absolute_difference_as_percent_of_the_mean_size": 8.6, "mean_absolute_difference_in_changes_between_members_as_percent_of_their_mean_size": 37.3}, "rev-vdW-DF2 against r²SCAN+rVV10": {"on_each_member's_sign": {"agree": 4, "disagree": 0}, "on_each_pair's_order": {"agree": 5, "disagree": 0, "too_close_to_tell": 1}, "mean_difference": -0.09, "mean_absolute_difference_as_percent_of_the_mean_size": 5.1, "mean_absolute_difference_in_changes_between_members_as_percent_of_their_mean_size": 27.3}, "RPBE against r²SCAN+rVV10": {"on_each_member's_sign": {"agree": 4, "disagree": 0}, "on_each_pair's_order": {"agree": 4, "disagree": 0, "too_close_to_tell": 2}, "mean_difference": -0.06, "mean_absolute_difference_as_percent_of_the_mean_size": 3.4, "mean_absolute_difference_in_changes_between_members_as_percent_of_their_mean_size": 30.9}, "ωB97M-V on a cluster against r²SCAN+rVV10": {"on_each_member's_sign": {"agree": 4, "disagree": 0}, "on_each_pair's_order": {"agree": 5, "disagree": 0, "too_close_to_tell": 1}, "mean_difference": 0.197, "mean_absolute_difference_as_percent_of_the_mean_size": 11.1, "mean_absolute_difference_in_changes_between_members_as_percent_of_their_mean_size": 44.5}}}, {"quantity": "the saddle's energy from the gas, in eV", "methods_and_checks": ["Plane-wave PAW DFT on slabs in VASP 6.6.1, with no zero-point terms. A learned potential proposed the structures, r²SCAN+rVV10 converged them, and any other method is a single point on those. Where 17 saddles from the same search were set against experiments, mostly for small molecules on silicon and metals, r²SCAN+rVV10's energy from the gas was off by 0.38 eV on average (70% of their mean size), and too low in 16. Against seven measured activation energies of eliminations from silanes, halodisilanes and germanes in the gas, r²SCAN+rVV10 with zero-point terms was off by 0.18 eV on average (8%), and missed our mark on the changes between like reactions (0.28 eV off, or about 100% of their mean size). On those molecules ωB97M-V (7%) and CCSD(T) (5%) met our marks. The highest step of one atom's removal didn't predict the measured activation energies of eight whole etches of Si and SiO₂, and missed our mark. Three of those, all by halogens or their atoms, had a stage for which no path to a stable product was found, and the other five were off by 0.8 eV on average (about 80%). These checks, and any counts of repeated searches, are from calculations in our DFT code, another code. The quickest 26 of 28 steps that were searched afresh in both codes had the same sort of outcome, though in one a search found only a part of the path. Their r²SCAN+rVV10 barriers and other energies differed by a mean 0.018 eV (under 2%), and by at most 0.05 eV but for two reaction energies (0.13 and 0.28 eV), whose searches probably found different products. The other 2 weren't compared. RPBE has no dispersion term, so can put a state that dispersion binds, as it does a large adsorbed molecule, far too high. The methods' agreement is therefore also counted without it. A value “on a cluster” is a hybrid's on the slab, corrected to the named method on a cluster that is cut from it, and so isn't independent of that hybrid's."], "members": [{"member": "0, (*Ge)₂(*GeH)Ge(OH), bond to *Ge (a back bond)", "r²SCAN+rVV10": 1.14, "HSE06-D3(BJ)": 1.38, "rev-vdW-DF2": 1.09, "RPBE": 1.47, "ωB97M-V on a cluster": 1.41}, {"member": "0, (*Ge)₂(*GeH)Ge(OH), bond to *GeH (a dimer bond)", "r²SCAN+rVV10": 0.86, "HSE06-D3(BJ)": 1.0, "rev-vdW-DF2": 0.74, "RPBE": 1.11, "ωB97M-V on a cluster": 1.04}, {"member": "1, (*Ge)₂Ge(OH)₂, bond to *Ge (a back bond)", "r²SCAN+rVV10": 1.27, "HSE06-D3(BJ)": 1.53, "rev-vdW-DF2": 1.27, "RPBE": 1.6, "ωB97M-V on a cluster": 1.6}, {"member": "2, (*Ge)Ge(OH)₃, bond to *Ge (a back bond)", "note": "Earlier steps left its group in a pit, and the value includes the relief of any strain there.", "r²SCAN+rVV10": 1.24, "HSE06-D3(BJ)": 1.54, "rev-vdW-DF2": 1.25, "RPBE": 1.59, "ωB97M-V on a cluster": 1.61}], "agreement": {"margin": 0.03, "all methods but RPBE and ωB97M-V on a cluster": {"on_each_member's_sign": {"agree": 4, "disagree": 0}, "on_each_pair's_order": {"agree": 5, "disagree": 0, "too_close_to_tell": 1}}, "all methods": {"on_each_member's_sign": {"agree": 4, "disagree": 0}, "on_each_pair's_order": {"agree": 5, "disagree": 0, "too_close_to_tell": 1}}, "HSE06-D3(BJ) against r²SCAN+rVV10": {"on_each_member's_sign": {"agree": 4, "disagree": 0}, "on_each_pair's_order": {"agree": 5, "disagree": 0, "too_close_to_tell": 1}, "mean_difference": 0.235, "mean_absolute_difference_as_percent_of_the_mean_size": 20.8, "mean_absolute_difference_in_changes_between_members_as_percent_of_their_mean_size": 37.6}, "rev-vdW-DF2 against r²SCAN+rVV10": {"on_each_member's_sign": {"agree": 4, "disagree": 0}, "on_each_pair's_order": {"agree": 5, "disagree": 0, "too_close_to_tell": 1}, "mean_difference": -0.04, "mean_absolute_difference_as_percent_of_the_mean_size": 4.0, "mean_absolute_difference_in_changes_between_members_as_percent_of_their_mean_size": 33.1}, "RPBE against r²SCAN+rVV10": {"on_each_member's_sign": {"agree": 4, "disagree": 0}, "on_each_pair's_order": {"agree": 5, "disagree": 0, "too_close_to_tell": 1}, "mean_difference": 0.315, "mean_absolute_difference_as_percent_of_the_mean_size": 27.9, "mean_absolute_difference_in_changes_between_members_as_percent_of_their_mean_size": 22.6}, "ωB97M-V on a cluster against r²SCAN+rVV10": {"on_each_member's_sign": {"agree": 4, "disagree": 0}, "on_each_pair's_order": {"agree": 5, "disagree": 0, "too_close_to_tell": 1}, "mean_difference": 0.288, "mean_absolute_difference_as_percent_of_the_mean_size": 25.5, "mean_absolute_difference_in_changes_between_members_as_percent_of_their_mean_size": 47.4}}}, {"quantity": "the adsorption energy, in eV", "methods_and_checks": ["Plane-wave PAW DFT on slabs in VASP 6.6.1, with no zero-point terms. A learned potential proposed the structures, r²SCAN+rVV10 converged them, and any other method is a single point on those. Where 17 saddles from the same search were set against experiments, mostly for small molecules on silicon and metals, r²SCAN+rVV10's energy from the gas was off by 0.38 eV on average (70% of their mean size), and too low in 16. Against seven measured activation energies of eliminations from silanes, halodisilanes and germanes in the gas, r²SCAN+rVV10 with zero-point terms was off by 0.18 eV on average (8%), and missed our mark on the changes between like reactions (0.28 eV off, or about 100% of their mean size). On those molecules ωB97M-V (7%) and CCSD(T) (5%) met our marks. The highest step of one atom's removal didn't predict the measured activation energies of eight whole etches of Si and SiO₂, and missed our mark. Three of those, all by halogens or their atoms, had a stage for which no path to a stable product was found, and the other five were off by 0.8 eV on average (about 80%). These checks, and any counts of repeated searches, are from calculations in our DFT code, another code. The quickest 26 of 28 steps that were searched afresh in both codes had the same sort of outcome, though in one a search found only a part of the path. Their r²SCAN+rVV10 barriers and other energies differed by a mean 0.018 eV (under 2%), and by at most 0.05 eV but for two reaction energies (0.13 and 0.28 eV), whose searches probably found different products. The other 2 weren't compared. RPBE has no dispersion term, so can put a state that dispersion binds, as it does a large adsorbed molecule, far too high. The methods' agreement is therefore also counted without it. A value “on a cluster” is a hybrid's on the slab, corrected to the named method on a cluster that is cut from it, and so isn't independent of that hybrid's."], "members": [{"member": "0, (*Ge)₂(*GeH)Ge(OH), bond to *Ge (a back bond)", "r²SCAN+rVV10": -0.68, "HSE06-D3(BJ)": -0.6, "rev-vdW-DF2": -0.63, "RPBE": -0.31, "ωB97M-V on a cluster": -0.6}, {"member": "0, (*Ge)₂(*GeH)Ge(OH), bond to *GeH (a dimer bond)", "r²SCAN+rVV10": -0.68, "HSE06-D3(BJ)": -0.6, "rev-vdW-DF2": -0.64, "RPBE": -0.31, "ωB97M-V on a cluster": -0.6}, {"member": "1, (*Ge)₂Ge(OH)₂, bond to *Ge (a back bond)", "r²SCAN+rVV10": -0.61, "HSE06-D3(BJ)": -0.53, "rev-vdW-DF2": -0.55, "RPBE": -0.2, "ωB97M-V on a cluster": -0.53}, {"member": "2, (*Ge)Ge(OH)₃, bond to *Ge (a back bond)", "note": "Earlier steps left its group in a pit, and the value includes the relief of any strain there.", "r²SCAN+rVV10": -0.63, "HSE06-D3(BJ)": -0.53, "rev-vdW-DF2": -0.56, "RPBE": -0.27, "ωB97M-V on a cluster": -0.5}], "agreement": {"margin": 0.03, "all methods but RPBE and ωB97M-V on a cluster": {"on_each_member's_sign": {"agree": 4, "disagree": 0}, "on_each_pair's_order": {"agree": 4, "disagree": 0, "too_close_to_tell": 2}}, "all methods": {"on_each_member's_sign": {"agree": 4, "disagree": 0}, "on_each_pair's_order": {"agree": 4, "disagree": 0, "too_close_to_tell": 2}}, "HSE06-D3(BJ) against r²SCAN+rVV10": {"on_each_member's_sign": {"agree": 4, "disagree": 0}, "on_each_pair's_order": {"agree": 4, "disagree": 0, "too_close_to_tell": 2}, "mean_difference": 0.085, "mean_absolute_difference_as_percent_of_the_mean_size": 13.1, "mean_absolute_difference_in_changes_between_members_as_percent_of_their_mean_size": 23.1}, "rev-vdW-DF2 against r²SCAN+rVV10": {"on_each_member's_sign": {"agree": 4, "disagree": 0}, "on_each_pair's_order": {"agree": 4, "disagree": 0, "too_close_to_tell": 2}, "mean_difference": 0.055, "mean_absolute_difference_as_percent_of_the_mean_size": 8.5, "mean_absolute_difference_in_changes_between_members_as_percent_of_their_mean_size": 38.5}, "RPBE against r²SCAN+rVV10": {"on_each_member's_sign": {"agree": 4, "disagree": 0}, "on_each_pair's_order": {"agree": 4, "disagree": 0, "too_close_to_tell": 2}, "mean_difference": 0.378, "mean_absolute_difference_as_percent_of_the_mean_size": 58.1, "mean_absolute_difference_in_changes_between_members_as_percent_of_their_mean_size": 57.7}, "ωB97M-V on a cluster against r²SCAN+rVV10": {"on_each_member's_sign": {"agree": 4, "disagree": 0}, "on_each_pair's_order": {"agree": 4, "disagree": 0, "too_close_to_tell": 2}, "mean_difference": 0.0925, "mean_absolute_difference_as_percent_of_the_mean_size": 14.2, "mean_absolute_difference_in_changes_between_members_as_percent_of_their_mean_size": 57.7}}}, {"quantity": "the reaction energy, in eV", "methods_and_checks": ["Plane-wave PAW DFT on slabs in VASP 6.6.1, with no zero-point terms. A learned potential proposed the structures, r²SCAN+rVV10 converged them, and any other method is a single point on those. Where 17 saddles from the same search were set against experiments, mostly for small molecules on silicon and metals, r²SCAN+rVV10's energy from the gas was off by 0.38 eV on average (70% of their mean size), and too low in 16. Against seven measured activation energies of eliminations from silanes, halodisilanes and germanes in the gas, r²SCAN+rVV10 with zero-point terms was off by 0.18 eV on average (8%), and missed our mark on the changes between like reactions (0.28 eV off, or about 100% of their mean size). On those molecules ωB97M-V (7%) and CCSD(T) (5%) met our marks. The highest step of one atom's removal didn't predict the measured activation energies of eight whole etches of Si and SiO₂, and missed our mark. Three of those, all by halogens or their atoms, had a stage for which no path to a stable product was found, and the other five were off by 0.8 eV on average (about 80%). These checks, and any counts of repeated searches, are from calculations in our DFT code, another code. The quickest 26 of 28 steps that were searched afresh in both codes had the same sort of outcome, though in one a search found only a part of the path. Their r²SCAN+rVV10 barriers and other energies differed by a mean 0.018 eV (under 2%), and by at most 0.05 eV but for two reaction energies (0.13 and 0.28 eV), whose searches probably found different products. The other 2 weren't compared. RPBE has no dispersion term, so can put a state that dispersion binds, as it does a large adsorbed molecule, far too high. The methods' agreement is therefore also counted without it. A value “on a cluster” is a hybrid's on the slab, corrected to the named method on a cluster that is cut from it, and so isn't independent of that hybrid's."], "members": [{"member": "0, (*Ge)₂(*GeH)Ge(OH), bond to *Ge (a back bond)", "note": "It's to the lowest product found. The path's own is +0.02 eV in r²SCAN+rVV10. ", "r²SCAN+rVV10": -0.07, "HSE06-D3(BJ)": 0.15, "rev-vdW-DF2": 0.02, "RPBE": 0.35}, {"member": "0, (*Ge)₂(*GeH)Ge(OH), bond to *GeH (a dimer bond)", "r²SCAN+rVV10": -0.66, "HSE06-D3(BJ)": -0.5, "rev-vdW-DF2": -0.55, "RPBE": -0.15, "ωB97M-V on a cluster": -0.66}, {"member": "1, (*Ge)₂Ge(OH)₂, bond to *Ge (a back bond)", "r²SCAN+rVV10": -0.2, "HSE06-D3(BJ)": 0.0, "rev-vdW-DF2": -0.05, "RPBE": 0.26, "ωB97M-V on a cluster": -0.19}, {"member": "2, (*Ge)Ge(OH)₃, bond to *Ge (a back bond)", "note": "Earlier steps left its group in a pit, and the value includes the relief of any strain there.", "r²SCAN+rVV10": 0.01, "HSE06-D3(BJ)": 0.14, "rev-vdW-DF2": 0.11, "RPBE": -0.66, "ωB97M-V on a cluster": -0.01}], "agreement": {"margin": 0.03, "all methods but RPBE and ωB97M-V on a cluster": {"on_each_member's_sign": {"agree": 1, "disagree": 1, "too_close_to_tell": 2}, "on_each_pair's_order": {"agree": 5, "disagree": 0, "too_close_to_tell": 1}}, "all methods": {"on_each_member's_sign": {"agree": 1, "disagree": 3}, "on_each_pair's_order": {"agree": 3, "disagree": 3}}, "HSE06-D3(BJ) against r²SCAN+rVV10": {"on_each_member's_sign": {"agree": 1, "disagree": 1, "too_close_to_tell": 2}, "on_each_pair's_order": {"agree": 5, "disagree": 0, "too_close_to_tell": 1}, "mean_difference": 0.178, "mean_absolute_difference_as_percent_of_the_mean_size": 75.5, "mean_absolute_difference_in_changes_between_members_as_percent_of_their_mean_size": 14.5}, "rev-vdW-DF2 against r²SCAN+rVV10": {"on_each_member's_sign": {"agree": 2, "disagree": 0, "too_close_to_tell": 2}, "on_each_pair's_order": {"agree": 6, "disagree": 0}, "mean_difference": 0.113, "mean_absolute_difference_as_percent_of_the_mean_size": 47.9, "mean_absolute_difference_in_changes_between_members_as_percent_of_their_mean_size": 8.9}, "RPBE against r²SCAN+rVV10": {"on_each_member's_sign": {"agree": 1, "disagree": 2, "too_close_to_tell": 1}, "on_each_pair's_order": {"agree": 3, "disagree": 3}, "mean_difference": 0.18, "mean_absolute_difference_as_percent_of_the_mean_size": 219.1, "mean_absolute_difference_in_changes_between_members_as_percent_of_their_mean_size": 167.3}, "ωB97M-V on a cluster against r²SCAN+rVV10": {"on_each_member's_sign": {"agree": 2, "disagree": 0, "too_close_to_tell": 1}, "on_each_pair's_order": {"agree": 3, "disagree": 0}, "mean_difference": -0.00333, "mean_absolute_difference_as_percent_of_the_mean_size": 3.4, "mean_absolute_difference_in_changes_between_members_as_percent_of_their_mean_size": 4.5}}}]}